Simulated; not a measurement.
{"formula": "CsNpSF2", "space_group": "Cmcm", "property": "magnetic ordering temperature, exchange couplings and magnons", "method": {"name": "r²SCAN linear response, with a classical Monte Carlo", "program": "The DFT code and UppASD 6.0.2", "known_error": "Our tests had too few crystals with such spins to give its error, but a weak ferromagnet's temperature can be over ten times too high."}, "notes": ["These values belong to the calculated collinear order, which may well not be the real one, and another order would have others.", "The spins are turned slightly, with all the electrons free to relax, and the energy is mapped on E = −Σ J e·e over pairs of unit vectors, so a positive J favours parallel spins.", "The response is on a k-mesh of 108 points, with 112 empty bands and a smearing of 0.05 eV.", "The Curie–Weiss temperature is much rougher than an ordering temperature, and can have the wrong sign where couplings compete.", "The remaining notes are on the crystal's structure and ground state.", "A partly filled 5f shell has several states in r²SCAN, and a calculation can end in one that is up to 0.1 eV per atom above the lowest, with another gap and another ranking of the magnetic orders.", "The ground state's moments on neptunium are the spins alone, without the orbital moments that spin–orbit coupling brings. The real moments on neptunium, and their order, may be quite different, or they may vanish.", "r²SCAN can give a metal moments that are too large, or that the real one lacks, and can choose the wrong order."], "caution": "Some of these results are doubtful; see the notes after them.", "structure": {"cell": {"a": 4.075, "b": 15.292, "c": 8.059}, "sites": [["Cs", "4c", 0, 0.2668, 0.25], ["Np", "4a", 0, 0, 0], ["S", "4c", 0, 0.5155, 0.25], ["F", "8f", 0, 0.1449, 0.5376]], "relaxed_in": "r²SCAN", "starting_structure": "a calculated one from the Alexandria database"}, "values": {"curie_temperature_K": null}, "ground_state": {"method": "r²SCAN", "program": "dft", "energy_above_hull_meV_per_atom": 45, "magnetic_order": "ferromagnetic", "kind_of_order_is_decided_in_this_method": false}, "notes_on_the_results": {"notes": ["Because of the f moments of Np, none of the figures below is given as a value.", "In this calculation it is an insulator, with a gap of 0.18 eV. That is judged on a k-mesh, between whose points so narrow a gap may close. Its spins are Np 4.00 μB, with what they induce around them. Spin–orbit coupling is left out, and the functional describes the f moments of Np badly, so what follows may be far from the truth.", "The chief couplings in meV, each with the first atom's number of such neighbours: Np–Np +12.4 (2 at 4.03 Å), +7.7 (2 at 4.07 Å), +4.8 (4 at 5.73 Å), +1.1 (2 at 8.06 Å), +0.5 (4 at 9.03 Å).", "All of one atom's couplings add up to: Np +63.6 meV. The model fades them out between 7 and 14 Å, and each sum is of the faded ones, though the chief couplings are given whole.", "In the model this order is stable against every small turn, so no spiral, canting or other order lies lower.", "In a classical Monte Carlo (UppASD) it orders at 130 K, against 246 K in mean field. In one direction its order has next to no stiffness, since its layers or chains are hardly coupled or since couplings cancel, and a lone layer or chain of such spins never quite orders. So the Monte Carlo's figure is only an estimate: the temperature at which the order spreads across the finite sample that was simulated, or across one of its layers. Whether and where the real crystal orders would depend on its anisotropy and on quantum fluctuations, which are left out. The Curie–Weiss temperature is +246 K for these classical spins, and would be (S + 1)/S times that for quantum spins S with the same magnons.", "Magnons, by UppASD's linear spin-wave theory without anisotropy: their band is 44 meV wide, and some spins twist almost freely, at least in one direction, so no stiffness is given for the long waves.", "The remaining notes are on the crystal's structure and ground state.", "The magnetic order is undecided, since the lowest states are too close to rank with confidence.", "r²SCAN puts the filled 5f levels of neptunium too high and the empty ones too low, which can close a gap, and then makes its magnetic order unreliable. Such salts are usually insulators, so the real crystal may well have a gap.", "Spin–orbit coupling takes the ground state's density of states at the Fermi level from 0.03 to 0.06 per eV per atom."]}, "run_times": {"this_property": ["r²SCAN single point (10 atoms, 80 k-points, spin-polarised, light settings): 3.4 min on 4 vCPUs (Intel Xeon).", "r²SCAN single point with exchange couplings (10 atoms, 108 k-points, spin-polarised): 3.5 min on 16 vCPUs (Intel Xeon).", "UppASD, classical Heisenberg Monte Carlo temperature scan with the model's ground state and spin waves (2 spins and 88 couplings per cell, supercells of some thousands of spins): 20 s on 16 vCPUs (Intel Xeon).", "Together these used 75 vCPU-minutes."]}}